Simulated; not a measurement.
{"formula": "Sc2CF2", "space_group": "P-3m1", "property": "lattice thermal conductivity", "of": {"temperature_K": 300}, "method": {"name": "the phonons' Boltzmann equation with three-phonon, four-phonon and isotope scattering, and wave-like tunnelling between branches, on forces from r²SCAN+rVV10", "program": "The DFT code, phono3py 4.13 and FourPhonon 1.3, with our own scripts for the force constants", "known_error": "In our test of r²SCAN near 300 K on 44 crystals that are bonded in three dimensions, it lay typically 13% above single crystals' measured values and 50% above polycrystals', and one in ten was off by a factor of 2."}, "notes": ["The crystal is taken as perfectly ordered, and any mixing of its elements on one kind of site, as in a solid solution, would usually lower the conductivity, and greatly if their masses differ widely.", "The conductivity is a mean over directions, for the perfect lattice as it is at 0 K, whether or not that survives to this temperature.", "The force constants were fitted to the forces in 114 randomly displaced supercells, with Born charges found by perturbation theory with r²SCAN.", "The strongest bonds set the cubic forces' share, which says little of a loosely held atom.", "The carriers' medians are weighted by the heat that each mode carries, and that of the free path needn't be the product of the other two. These medians follow whichever modes still carry the heat, so more scattering can raise them.", "The carriers' speed along a direction is only its part that way, and the figures that name no direction are of the mean.", "Branches are counted from the lowest at each wavevector.", "The phonons' mesh has 2,601 wavevectors, and a listed mode's share of the heat is that of all its equivalent wavevectors together. The modes nearest Γ also stand for the longer waves that the mesh misses, so their shares, and those of the lowest frequencies, depend on the mesh.", "Tunnelling between branches is in the conductivity, and is left out of the shares of the heat and of the medians.", "The grains' walls are taken to scatter every phonon. The values by axis within one grain have the bulk crystal's tunnelling.", "Wavevectors q are in the reciprocal axes of the conventional cell.", "The remaining notes are on the crystal's structure and ground state.", "The gap in r²SCAN+rVV10 is typically 20 to 30% too narrow, by our tests."], "values": {"conductivity_W_per_m_K": 10, "conductivity_by_axis_W_per_m_K": {"a": 13, "b": 13, "c": 5.1}, "isotopically_pure_conductivity_W_per_m_K": 10, "conductivity_in_100_nm_grains_W_per_m_K": 8.3, "conductivity_by_axis_within_one_100_nm_grain_W_per_m_K": {"a": 10, "b": 10, "c": 4.1}, "frequency_below_which_heat_is_carried_in_100_nm_grains_cm-1": {"50%": 142, "90%": 294}, "percent_of_heat_by_the_lowest_three_branches_in_100_nm_grains": 75, "lattice_thermal_diffusivity_mm2_per_s": 3.8, "isochoric_heat_capacity_MJ_per_m3_K": 2.73, "heat_carriers": {"median_free_path_nm": 14, "median_speed_km_per_s": 4.6, "median_lifetime_ps": 2.7, "percent_of_heat_capacity_that_carries_half_the_heat": 3.1}, "heat_carriers_along_the_best_direction": {"median_speed_km_per_s": 3.5, "median_lifetime_ps": 2.8, "percent_of_heat_capacity_that_carries_half_the_heat": 1.9}, "heat_carriers_along_the_worst_direction": {"median_speed_km_per_s": 2.4, "median_lifetime_ps": 2.4, "percent_of_heat_capacity_that_carries_half_the_heat": 1.9}, "frequency_below_which_heat_is_carried_cm-1": {"50%": 123, "90%": 271}, "percent_of_heat_by_frequency_cm-1": {"0 to 50": 18, "50 to 100": 21, "100 to 150": 22, "150 to 200": 17, "200 to 250": 9, "250 to 300": 5, "300 to 350": 2, "350 to 400": 2, "over 400": 5}, "percent_of_heat_by_branch": {"1": 29, "2": 29, "3": 21, "4": 4, "5": 4, "6": 2, "7 to 15": 10}, "modes_that_carry_the_most_heat": [{"branch": 2, "at": "q = (1/17, 0, 0)", "equivalent_wavevectors": 6, "frequency_cm-1": 34, "speed_km_per_s": 5.0, "lifetime_ps": 72, "percent_of_heat": 5.8}, {"branch": 3, "at": "q = (1/17, 0, 0)", "equivalent_wavevectors": 6, "frequency_cm-1": 56, "speed_km_per_s": 8.2, "lifetime_ps": 6.7, "percent_of_heat": 1.4}, {"branch": 1, "at": "q = (1/17, 0, 0)", "equivalent_wavevectors": 6, "frequency_cm-1": 32, "speed_km_per_s": 4.6, "lifetime_ps": 19, "percent_of_heat": 1.3}, {"branch": 2, "at": "q = (0, 1/17, 1/9)", "equivalent_wavevectors": 6, "frequency_cm-1": 47, "speed_km_per_s": 5.0, "lifetime_ps": 18, "percent_of_heat": 1.2}, {"branch": 3, "at": "q = (1/17, 1/17, 1/9)", "equivalent_wavevectors": 12, "frequency_cm-1": 105, "speed_km_per_s": 7.7, "lifetime_ps": 4.8, "percent_of_heat": 1.2}, {"branch": 3, "at": "q = (1/17, 0, 1/9)", "equivalent_wavevectors": 6, "frequency_cm-1": 70, "speed_km_per_s": 7.9, "lifetime_ps": 6.7, "percent_of_heat": 1.1}, {"branch": 3, "at": "q = (1/17, 1/17, 0)", "equivalent_wavevectors": 6, "frequency_cm-1": 96, "speed_km_per_s": 8.0, "lifetime_ps": 7.1, "percent_of_heat": 1.0}, {"branch": 2, "at": "q = (1/17, 1/17, 0)", "equivalent_wavevectors": 6, "frequency_cm-1": 60, "speed_km_per_s": 4.9, "lifetime_ps": 18, "percent_of_heat": 1.0}], "heat_capacity_weighted_anharmonic_linewidth_percent_of_frequency": 2.3, "cubic_forces_at_classical_thermal_displacements_percent_of_harmonic": 15, "four_phonon_percent_of_heat_carrying_phonons_scattering": 5, "tunnelling_percent_of_conductivity": 3}, "structure": {"cell": {"a": 3.302, "c": 6.435}, "sites": [["Sc", "2d", "1/3", "2/3", 0.1954], ["C", "1a", 0, 0, 0], ["F", "2d", "1/3", "2/3", 0.6367]], "relaxed_in": "r²SCAN+rVV10", "starting_structure": "a calculated one from the Open Quantum Materials Database"}, "ground_state": {"method": "r²SCAN+rVV10", "program": "dft", "energy_above_hull_meV_per_atom": 0, "magnetic_order": "none"}, "notes_on_the_results": {"notes": ["The conductivity would be 7% higher without four-phonon scattering, and 8% lower in the relaxation-time approximation.", "Our own correction for the longest sound waves, which phono3py's mesh samples poorly, gives 7% of the conductivity.", "Tunnelling isn't calculated again for the mean values without four-phonon scattering, with one isotope of each element and in grains, but is held at 0.36 W/(m K).", "By the fitted force constants, the lowest optical mode at Γ is 192 cm⁻¹, moving the atoms mostly perpendicular to c, with 85% of its kinetic energy on Sc and 15% on F; and the lowest mode of the waves that double the cell, at A, is 72 cm⁻¹, moving the atoms mostly along c, with 70% of its kinetic energy on Sc and 20% on F.", "A separate calculation of its harmonic spectrum, by frozen waves, found no imaginary mode at its own wavevectors."]}, "run_times": {"this_property": ["Drawing of randomly displaced supercells: 2 s on 4 vCPUs (AMD EPYC).", "r²SCAN+rVV10 single point, 42 runs: from 5 s to 20 s (both of those: 30 atoms, 18 k-points) on 16 vCPUs, summing to 7.2 min.", "r²SCAN+rVV10 single point, 76 runs: from 8 s (20 atoms, 20 k-points) to 25 s (30 atoms, 15 k-points) on 4 vCPUs (AMD EPYC), summing to 19 min.", "r²SCAN DFPT permittivity and Born charges with their ground state (5 atoms, 288 k-points, further k-points of its own for the field's response): 26 s on 4 vCPUs (AMD EPYC).", "phono3py and FourPhonon, phonon Boltzmann transport with three-phonon scattering and randomly sampled four-phonon processes, after a fit of force constants to given forces (5 atoms, 2,601 three-phonon q-points): 3.6 min on 16 vCPUs (AMD EPYC).", "Together these used 4.1 vCPU-hours."]}}